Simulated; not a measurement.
{"material": "MgB₂ on InGaAs₂(110)", "family": "metallic compounds on III–V and II–VI semiconductors", "design": {"semiconductor": "InGaAs2", "face": "(110)", "contact": "MgB2"}, "name": "MgB₂ on InGaAs₂(110)", "semiconductor": "InGaAs2", "semiconductor_face": "(110)", "contact": "MgB2", "contact_structure": "relaxed from COD 1000026", "contact_space_group": "P6/mmm", "spin": "none, so any magnetic order is left out", "terminating_element": null, "segregated_element": null, "method": "Periodic cells of alternating semiconductor and contact, each with two interfaces and its own orientation of the contact, which takes the strain. The learned potential PET-MAD chose each cell's endings and arrangement. Our DFT code then relaxed all but the semiconductor's middle in r²SCAN (PAW, 480 eV). A barrier joins r²SCAN's Fermi level to the bulk's HSE06 band edges through the electrostatic potential in that middle, with spin–orbit coupling in the valence edge. It and the interface energy are means of the cell's two interfaces. The interface energy is against the bulk semiconductor and the strained contact, whose strain energy is the learned potential's, at the chemical potentials given, which are in the middle of any range that is left free, and against the pure element for any added atoms. That with no reservoir has each cell at the potentials that favour it least, of those that the two crystals allow with the difference between the two mixed elements held as given. A relaxation has settled once its forces are under 0.12 eV/Å and the next step promises under 0.03 eV, or once they are under 0.35 eV/Å and two steps have gained under 0.03 eV.", "check_against_measurements": {"summary": "This method failed its comparison with measurements on such contacts. Against 47 published barriers of cleanly laid contacts on III–V crystals, nearly all pure metals and two on an antimony-covered face, it was 0.30 eV off (root mean square), and 0.19 eV too low on average. The difference between two contacts on one crystal was 0.22 eV off, which is worse than the 0.17 eV of predicting none, though the difference between two semiconductors under one metal did beat that. These compounds, the ordered alloys and interface energies are unchecked. So these values are this method's, and aren't known to be a real contact's.", "properties": {}}, "notes": ["arsenic's chemical potential is against its layers as r²SCAN relaxed them, which lie much further apart than in grey arsenic", "every interface is clean and at 0 K; the search lets the outer 3 to 4 Å of each crystal mix, which for a reactive metal can take up most or all of the contact, as that may be only 11 Å thick", "the search is short and can miss the lowest arrangement, and the barriers have no image lowering or band bending", "the k-mesh is shifted to leave out the zone's centre, so states at a band's very edge aren't sampled; a negative barrier means that the Fermi level lies in the band, and its size is rough", "VASP supplied the band edges' small steps from the k-mesh to the true extrema, and the spin–orbit shift", "the two mixed elements' chemical potentials differ as the energies of formation of InAs and GaAs do, or as nearly as the contact allows", "InGaAs₂ is an ordered crystal, which stands for the alloy with equal parts"], "caution": "Some of these results are doubtful; see the notes after them.", "electron_barrier_eV": -0.04, "hole_barrier_eV": 0.55, "hse06_band_gap_eV": 0.52, "interface_energy_J_per_m2": 0.95, "interface_energy_with_no_reservoir_J_per_m2": 1.27, "values_are": "means over the cells", "cells_without_a_result": 0, "barrier_standard_error_eV": 0.1, "barrier_standard_error_is": "from the 0.14 eV by which such a contact's cells usually scatter", "chemical_potentials_against_the_elements_eV": {"In": -0.36, "Ga": -0.49, "As": -0.36, "Mg": -0.27, "B": -0.14}, "cells": [{"contact_face": "(0001)", "contact_strains_percent": [4.2, -3.5], "area_angstrom2": 98.4, "formula": "As52B96Ga26In24Mg60", "electron_barrier_eV": -0.12, "hole_barrier_eV": 0.64, "interface_energy_J_per_m2": 0.65, "rough_electron_barriers_at_the_semiconductors_upper_and_lower_faces_from_the_field_in_its_middle_eV": [-0.17, -0.07], "k_mesh": [4, 2, 1], "largest_force_eV_per_angstrom": 0.114, "relaxation_settled": true, "thickest_mixed_layer_angstrom": 2.9, "contact_atoms": 156, "contact_atoms_over_3.6_angstrom_from_the_semiconductors": 125, "structure_from_the_learned_potential": {"lattice_angstrom": [[0.0, 5.92, 0.0], [-16.617, 0.0, 0.0], [-8.019, -0.121, 43.285]], "species": ["B", "B", "B", "B", "B", "B", "B", "B", "B", "B", "B", "B", "B", "B", "B", "B", "B", "B", "B", "B", "B", "B", "B", "B", "Mg", "Ga", "Mg", "Mg", "Mg", "Mg", "Mg", "Mg", "Mg", "Mg", "Mg", "As", "As", "As", "Ga", "Ga", "As", "Mg", "Mg", "As", "As", "As", "As", "In", "In", "In", "In", "Ga", "Ga", "Ga", "Ga", "As", "As", "As", "As", "As", "In", "As", "In", "As", "In", "As", "In", "Ga", "As", "Ga", "As", "Ga", "As", "Ga", "As", "As", "In", "As", "In", "As", "In", "As", "In", "Ga", "As", "Ga", "As", "Ga", "As", "Ga", "As", "As", "In", "As", "In", "As", "In", "As", "In", "Ga", "As", "Ga", "As", "Ga", "As", "Ga", "As", "As", "As", "As", "As", "In", "In", "In", "In", "Ga", "Ga", "Ga", "Ga", "As", "As", "As", "As", "As", "As", "As", "In", "As", "In", "In", "In", "Mg", "Ga", "Ga", "Ga", "As", "As", "As", "As", "Mg", "Mg", "Mg", "Mg", "Mg", "Mg", "Mg", "Mg", "Mg", "Mg", "Mg", "B", "B", "B", "B", "B", "B", "B", "B", "B", "B", "B", "B", "B", "B", "B", "B", "B", "B", "B", "B", "B", "B", "B", "B", "Mg", "Mg", "Mg", "Mg", "Mg", "Mg", "Mg", "Mg", "Mg", "Mg", "Mg", "Mg", "B", "B", "B", "B", "B", "B", "B", "B", "B", "B", "B", "B", "B", "B", "B", "B", "B", "B", "B", "B", "B", "B", "B", "B", "Mg", "Mg", "Mg", "Mg", "Mg", "Mg", "Mg", "Mg", "Mg", "Mg", "Mg", "Mg", "B", "B", "B", "B", "B", "B", "B", "B", "B", "B", "B", "B", "B", "B", "B", "B", "B", "B", "B", "B", "B", "B", "B", "B", "Mg", "Mg", "Mg", "Mg", "Mg", "Mg", "Mg", "Mg", "Mg", "Mg", "Mg", "Mg"], "cartesian_positions_angstrom": [[-1.765, 0.62, -15.437], [-2.673, 2.134, -15.431], [-13.796, 5.06, -15.466], [-2.682, 5.076, -15.422], [-4.527, 5.089, -15.423], [-15.658, 2.112, -15.436], [-12.861, 0.626, -15.441], [-10.098, 5.071, -15.414], [-12.867, 3.589, -15.431], [-11.025, 0.629, -15.422], [-8.252, 5.083, -15.402], [-13.77, 2.107, -15.422], [0.05, 0.612, -15.409], [-5.449, 0.643, -15.383], [-1.767, 3.621, -15.387], [-7.338, 0.645, -15.377], [-11.017, 3.599, -15.399], [-15.654, 5.06, -15.4], [-10.116, 2.128, -15.379], [0.053, 3.606, -15.384], [-4.531, 2.146, -15.349], [-5.447, 3.632, -15.343], [-7.341, 3.629, -15.339], [-8.257, 2.142, -15.339], [-14.726, 0.602, -13.908], [-11.998, 5.035, -13.901], [-3.542, 0.622, -13.856], [-0.867, 2.097, -13.839], [-6.38, 2.155, -13.836], [-9.206, 0.619, -13.826], [-14.721, 3.567, -13.815], [-6.38, 5.136, -13.693], [-11.957, 2.116, -13.72], [-3.529, 3.647, -13.654], [-9.194, 3.628, -13.584], [-14.435, 1.883, -11.729], [-2.352, 1.673, -11.697], [-10.158, 1.77, -11.674], [-4.243, 5.578, -11.473], [-8.275, 5.688, -11.457], [-6.215, 1.235, -11.47], [-12.301, 0.189, -11.384], [-0.041, 0.584, -11.054], [-0.01, 4.582, -9.359], [-12.426, 4.605, -9.324], [-8.301, 4.571, -9.297], [-4.177, 4.554, -9.283], [-6.246, 2.925, -9.401], [-2.11, 3.004, -9.381], [-10.368, 3.002, -9.332], [-14.505, 3.066, -9.297], [-0.01, 5.89, -7.258], [-12.454, 5.913, -7.246], [-8.295, 5.942, -7.236], [-4.158, 5.953, -7.234], [-2.067, 1.372, -7.316], [-14.545, 1.354, -7.305], [-10.38, 1.362, -7.294], [-6.23, 1.379, -7.283], [-12.462, 4.557, -5.193], [-14.54, 2.96, -5.193], [-8.308, 4.557, -5.193], [-10.385, 2.96, -5.193], [-4.154, 4.557, -5.193], [-6.231, 2.96, -5.193], [-16.617, 4.557, -5.193], [-2.077, 2.96, -5.193], [-12.462, 0.0, -3.116], [-14.54, 1.363, -3.116], [-8.308, 0.0, -3.116], [-10.385, 1.363, -3.116], [-4.154, 0.0, -3.116], [-6.231, 1.363, -3.116], [-16.617, 0.0, -3.116], [-2.077, 1.363, -3.116], [-12.462, 4.557, -1.038], [-14.54, 2.96, -1.038], [-8.308, 4.557, -1.038], [-10.385, 2.96, -1.038], [-4.154, 4.557, -1.038], [-6.231, 2.96, -1.038], [-16.617, 4.557, -1.038], [-2.077, 2.96, -1.038], [-12.462, 0.0, 1.038], [-14.54, 1.363, 1.038], [-8.308, 0.0, 1.038], [-10.385, 1.363, 1.038], [-4.154, 0.0, 1.038], [-6.231, 1.363, 1.038], [-16.617, 0.0, 1.038], [-2.077, 1.363, 1.038], [-12.462, 4.557, 3.116], [-14.54, 2.96, 3.116], [-8.308, 4.557, 3.116], [-10.385, 2.96, 3.116], [-4.154, 4.557, 3.116], [-6.231, 2.96, 3.116], [-16.617, 4.557, 3.116], [-2.077, 2.96, 3.116], [-12.462, 0.0, 5.193], [-14.54, 1.363, 5.193], [-8.308, 0.0, 5.193], [-10.385, 1.363, 5.193], [-4.154, 0.0, 5.193], [-6.231, 1.363, 5.193], [-16.617, 0.0, 5.193], [-2.077, 1.363, 5.193], [-8.308, 4.535, 7.244], [-12.46, 4.531, 7.252], [-0.013, 4.547, 7.254], [-4.16, 4.545, 7.268], [-14.551, 2.957, 7.27], [-6.232, 2.941, 7.281], [-2.084, 2.947, 7.283], [-10.386, 2.934, 7.287], [-8.319, 5.865, 9.303], [-12.483, 5.906, 9.292], [-4.143, 5.933, 9.309], [-0.011, 5.916, 9.306], [-14.546, 1.338, 9.346], [-6.239, 1.348, 9.389], [-10.389, 1.324, 9.386], [-2.086, 1.373, 9.398], [0.001, 4.46, 11.328], [-8.338, 4.537, 11.386], [-12.496, 4.516, 11.36], [-6.189, 3.073, 11.371], [-4.125, 4.657, 11.44], [-10.431, 2.965, 11.429], [-14.545, 2.847, 11.482], [-2.107, 2.947, 11.509], [-8.334, 0.505, 13.085], [-16.586, 5.5, 13.492], [-12.534, 5.576, 13.543], [-4.191, 5.924, 13.569], [-14.59, 1.148, 13.545], [-1.947, 1.433, 13.686], [-6.111, 1.784, 13.709], [-10.595, 1.67, 13.767], [-0.592, 3.519, 15.682], [-11.582, 3.534, 15.725], [-14.405, 5.025, 15.77], [-6.133, 3.469, 15.834], [-3.374, 1.981, 15.84], [-8.908, 1.989, 15.867], [-0.59, 0.533, 15.886], [-3.377, 4.953, 15.909], [-14.402, 2.045, 15.913], [-11.575, 0.503, 15.926], [-6.13, 0.476, 15.922], [-16.27, 2.033, 17.405], [-7.979, 3.494, 17.41], [-15.351, 3.521, 17.414], [-13.467, 3.52, 17.412], [-12.553, 2.032, 17.417], [-2.409, 3.476, 17.429], [-9.795, 3.507, 17.429], [-1.498, 4.962, 17.442], [-4.296, 3.466, 17.444], [-7.063, 4.948, 17.439], [-7.982, 0.496, 17.437], [-15.35, 0.532, 17.444], [-13.47, 0.532, 17.448], [-1.503, 2.019, 17.465], [-16.261, 4.976, 17.467], [-2.416, 0.529, 17.47], [-5.205, 1.993, 17.473], [-7.077, 1.998, 17.466], [-10.712, 4.96, 17.469], [-4.291, 0.521, 17.48], [-9.792, 0.506, 17.475], [-5.215, 4.945, 17.485], [-12.549, 4.975, 17.49], [-10.698, 2.021, 17.487], [-3.349, 2.004, 19.216], [-3.346, 4.964, 19.209], [-6.137, 3.479, 19.208], [-8.885, 2.007, 19.198], [-6.135, 0.52, 19.208], [-8.887, 4.961, 19.188], [-11.637, 3.491, 19.21], [-14.412, 2.018, 19.19], [-11.639, 0.536, 19.207], [-14.415, 4.981, 19.204], [-0.571, 3.491, 19.209], [-0.572, 0.536, 19.208], [-2.419, 0.524, 20.929], [-2.418, 3.486, 20.923], [-5.192, 2.002, 20.925], [-7.963, 0.523, 20.928], [-5.192, 4.962, 20.925], [-7.962, 3.483, 20.926], [-10.728, 2.006, 20.936], [-13.496, 0.53, 20.929], [-10.727, 4.966, 20.935], [-13.496, 3.489, 20.925], [-16.263, 2.009, 20.925], [-16.263, 4.969, 20.926], [-4.271, 0.523, 20.929], [-4.271, 3.484, 20.922], [-7.042, 2.003, 20.93], [-9.806, 0.526, 20.933], [-7.041, 4.963, 20.927], [-9.807, 3.486, 20.931], [-12.573, 2.01, 20.927], [-15.341, 0.531, 20.927], [-12.573, 4.97, 20.931], [-15.341, 3.489, 20.922], [-1.497, 2.007, 20.928], [-1.498, 4.967, 20.926], [-3.344, 2.006, 22.664], [-3.343, 4.964, 22.665], [-6.116, 3.484, 22.663], [-8.885, 2.006, 22.668], [-6.116, 0.522, 22.664], [-8.885, 4.964, 22.668], [-11.656, 3.488, 22.675], [-14.418, 2.011, 22.678], [-11.656, 0.528, 22.675], [-14.418, 4.969, 22.677], [-0.569, 3.488, 22.671], [-0.568, 0.528, 22.671], [-2.414, 0.522, 24.395], [-2.414, 3.482, 24.397], [-5.189, 1.999, 24.395], [-7.96, 0.52, 24.395], [-5.19, 4.959, 24.394], [-7.96, 3.48, 24.397], [-10.726, 2.003, 24.401], [-13.494, 0.527, 24.419], [-10.726, 4.963, 24.401], [-13.494, 3.486, 24.422], [-16.26, 2.005, 24.414], [-16.261, 4.965, 24.414], [-4.269, 0.521, 24.392], [-4.27, 3.48, 24.393], [-7.04, 2.0, 24.39], [-9.805, 0.523, 24.398], [-7.039, 4.96, 24.397], [-9.806, 3.483, 24.4], [-12.571, 2.007, 24.418], [-15.339, 0.528, 24.419], [-12.572, 4.967, 24.413], [-15.34, 3.486, 24.422], [-1.495, 2.004, 24.404], [-1.493, 4.964, 24.404], [-3.342, 1.998, 26.108], [-3.339, 4.959, 26.09], [-6.131, 3.469, 26.112], [-8.883, 2.002, 26.134], [-6.13, 0.521, 26.113], [-8.885, 4.955, 26.143], [-11.634, 3.486, 26.142], [-14.412, 2.013, 26.169], [-11.638, 0.531, 26.143], [-14.415, 4.974, 26.155], [-0.569, 3.478, 26.134], [-0.568, 0.535, 26.137]]}, "structure_relaxed_in_r2scan": {"lattice_angstrom": [[0.0, 5.92, 0.0], [-16.617, 0.0, 0.0], [-8.023, -0.107, 43.342]], "species": ["B", "B", "B", "B", "B", "B", "B", "B", "B", "B", "B", "B", "B", "B", "B", "B", "B", "B", "B", "B", "B", "B", "B", "B", "Mg", "Ga", "Mg", "Mg", "Mg", "Mg", "Mg", "Mg", "Mg", "Mg", "Mg", "As", "As", "As", "Ga", "Ga", "As", "Mg", "Mg", "As", "As", "As", "As", "In", "In", "In", "In", "Ga", "Ga", "Ga", "Ga", "As", "As", "As", "As", "As", "In", "As", "In", "As", "In", "As", "In", "Ga", "As", "Ga", "As", "Ga", "As", "Ga", "As", "As", "In", "As", "In", "As", "In", "As", "In", "Ga", "As", "Ga", "As", "Ga", "As", "Ga", "As", "As", "In", "As", "In", "As", "In", "As", "In", "Ga", "As", "Ga", "As", "Ga", "As", "Ga", "As", "As", "As", "As", "As", "In", "In", "In", "In", "Ga", "Ga", "Ga", "Ga", "As", "As", "As", "As", "As", "As", "As", "In", "As", "In", "In", "In", "Mg", "Ga", "Ga", "Ga", "As", "As", "As", "As", "Mg", "Mg", "Mg", "Mg", "Mg", "Mg", "Mg", "Mg", "Mg", "Mg", "Mg", "B", "B", "B", "B", "B", "B", "B", "B", "B", "B", "B", "B", "B", "B", "B", "B", "B", "B", "B", "B", "B", "B", "B", "B", "Mg", "Mg", "Mg", "Mg", "Mg", "Mg", "Mg", "Mg", "Mg", "Mg", "Mg", "Mg", "B", "B", "B", "B", "B", "B", "B", "B", "B", "B", "B", "B", "B", "B", "B", "B", "B", "B", "B", "B", "B", "B", "B", "B", "Mg", "Mg", "Mg", "Mg", "Mg", "Mg", "Mg", "Mg", "Mg", "Mg", "Mg", "Mg", "B", "B", "B", "B", "B", "B", "B", "B", "B", "B", "B", "B", "B", "B", "B", "B", "B", "B", "B", "B", "B", "B", "B", "B", "Mg", "Mg", "Mg", "Mg", "Mg", "Mg", "Mg", "Mg", "Mg", "Mg", "Mg", "Mg"], "cartesian_positions_angstrom": [[-1.776, 0.617, -15.456], [-2.677, 2.126, -15.436], [-13.772, 5.057, -15.467], [-2.676, 5.069, -15.45], [-4.553, 5.078, -15.431], [-15.654, 2.107, -15.436], [-12.853, 0.627, -15.457], [-10.105, 5.067, -15.436], [-12.86, 3.582, -15.444], [-11.018, 0.631, -15.445], [-8.245, 5.075, -15.415], [-13.754, 2.105, -15.425], [0.063, 0.61, -15.434], [-5.452, 0.635, -15.4], [-1.78, 3.61, -15.424], [-7.347, 0.635, -15.393], [-11.011, 3.591, -15.424], [-15.655, 5.058, -15.41], [-10.111, 2.124, -15.397], [0.065, 3.598, -15.41], [-4.543, 2.131, -15.38], [-5.453, 3.615, -15.385], [-7.348, 3.613, -15.378], [-8.26, 2.131, -15.373], [-14.71, 0.605, -13.93], [-11.996, 5.055, -13.926], [-3.543, 0.614, -13.889], [-0.871, 2.092, -13.866], [-6.383, 2.139, -13.872], [-9.212, 0.616, -13.861], [-14.707, 3.558, -13.837], [-6.396, 5.122, -13.737], [-11.938, 2.116, -13.748], [-3.534, 3.644, -13.695], [-9.203, 3.622, -13.632], [-14.444, 1.892, -11.73], [-2.344, 1.662, -11.689], [-10.152, 1.754, -11.676], [-4.227, 5.605, -11.465], [-8.287, 5.683, -11.464], [-6.224, 1.255, -11.472], [-12.306, 0.169, -11.388], [-0.037, 0.609, -11.022], [-0.015, 4.582, -9.344], [-12.427, 4.606, -9.297], [-8.3, 4.579, -9.277], [-4.188, 4.564, -9.263], [-6.252, 2.929, -9.422], [-2.123, 3.009, -9.386], [-10.366, 3.0, -9.35], [-14.506, 3.07, -9.298], [-0.014, 5.894, -7.261], [-12.45, 5.918, -7.245], [-8.294, 5.943, -7.238], [-4.162, 5.954, -7.235], [-2.069, 1.374, -7.31], [-14.547, 1.354, -7.302], [-10.381, 1.367, -7.29], [-6.232, 1.389, -7.285], [-12.462, 4.557, -5.193], [-14.54, 2.96, -5.193], [-8.308, 4.557, -5.193], [-10.385, 2.96, -5.193], [-4.154, 4.557, -5.193], [-6.231, 2.96, -5.193], [-16.617, 4.557, -5.193], [-2.077, 2.96, -5.193], [-12.462, 0.0, -3.116], [-14.54, 1.363, -3.116], [-8.308, 0.0, -3.116], [-10.385, 1.363, -3.116], [-4.154, 0.0, -3.116], [-6.231, 1.363, -3.116], [-16.617, 0.0, -3.116], [-2.077, 1.363, -3.116], [-12.462, 4.557, -1.038], [-14.54, 2.96, -1.038], [-8.308, 4.557, -1.038], [-10.385, 2.96, -1.038], [-4.154, 4.557, -1.038], [-6.231, 2.96, -1.038], [-16.617, 4.557, -1.038], [-2.077, 2.96, -1.038], [-12.462, 0.0, 1.038], [-14.54, 1.363, 1.038], [-8.308, 0.0, 1.038], [-10.385, 1.363, 1.038], [-4.154, 0.0, 1.038], [-6.231, 1.363, 1.038], [-16.617, 0.0, 1.038], [-2.077, 1.363, 1.038], [-12.462, 4.557, 3.116], [-14.54, 2.96, 3.116], [-8.308, 4.557, 3.116], [-10.385, 2.96, 3.116], [-4.154, 4.557, 3.116], [-6.231, 2.96, 3.116], [-16.617, 4.557, 3.116], [-2.077, 2.96, 3.116], [-12.462, 0.0, 5.193], [-14.54, 1.363, 5.193], [-8.308, 0.0, 5.193], [-10.385, 1.363, 5.193], [-4.154, 0.0, 5.193], [-6.231, 1.363, 5.193], [-16.617, 0.0, 5.193], [-2.077, 1.363, 5.193], [-8.312, 4.539, 7.239], [-12.462, 4.54, 7.245], [-0.011, 4.555, 7.246], [-4.163, 4.549, 7.257], [-14.55, 2.961, 7.272], [-6.234, 2.942, 7.286], [-2.083, 2.954, 7.282], [-10.389, 2.938, 7.292], [-8.325, 5.871, 9.305], [-12.487, 5.907, 9.295], [-4.145, 5.928, 9.305], [-0.01, 5.924, 9.301], [-14.548, 1.349, 9.342], [-6.245, 1.346, 9.381], [-10.394, 1.329, 9.38], [-2.089, 1.372, 9.379], [-0.004, 4.471, 11.287], [-8.345, 4.536, 11.367], [-12.513, 4.527, 11.34], [-6.195, 3.071, 11.369], [-4.127, 4.646, 11.404], [-10.446, 2.973, 11.433], [-14.557, 2.856, 11.488], [-2.101, 2.94, 11.5], [-8.348, 0.536, 13.035], [-16.606, 5.475, 13.487], [-12.548, 5.578, 13.546], [-4.171, 5.88, 13.565], [-14.613, 1.165, 13.53], [-1.954, 1.413, 13.654], [-6.115, 1.761, 13.687], [-10.597, 1.665, 13.759], [-0.571, 3.531, 15.728], [-11.578, 3.522, 15.758], [-14.388, 5.018, 15.795], [-6.124, 3.45, 15.845], [-3.336, 1.986, 15.85], [-8.908, 1.99, 15.884], [-0.585, 0.543, 15.897], [-3.374, 4.958, 15.916], [-14.403, 2.034, 15.925], [-11.575, 0.498, 15.943], [-6.125, 0.486, 15.932], [-16.264, 2.029, 17.419], [-7.964, 3.488, 17.43], [-15.355, 3.517, 17.414], [-13.466, 3.51, 17.421], [-12.56, 2.022, 17.428], [-2.397, 3.48, 17.434], [-9.802, 3.498, 17.451], [-1.498, 4.968, 17.441], [-4.283, 3.468, 17.444], [-7.062, 4.948, 17.44], [-7.967, 0.5, 17.451], [-15.352, 0.531, 17.445], [-13.47, 0.528, 17.451], [-1.499, 2.019, 17.458], [-16.251, 4.978, 17.459], [-2.405, 0.532, 17.466], [-5.178, 1.994, 17.459], [-7.069, 1.995, 17.453], [-10.7, 4.957, 17.483], [-4.277, 0.522, 17.469], [-9.797, 0.507, 17.479], [-5.19, 4.946, 17.47], [-12.567, 4.969, 17.483], [-10.699, 2.014, 17.476], [-3.342, 2.004, 19.194], [-3.336, 4.963, 19.189], [-6.119, 3.477, 19.186], [-8.879, 2.002, 19.182], [-6.119, 0.519, 19.189], [-8.885, 4.959, 19.154], [-11.64, 3.487, 19.189], [-14.41, 2.016, 19.176], [-11.642, 0.53, 19.194], [-14.415, 4.975, 19.188], [-0.566, 3.491, 19.183], [-0.567, 0.533, 19.189], [-2.373, 0.527, 20.928], [-2.37, 3.487, 20.923], [-5.142, 2.004, 20.927], [-7.909, 0.524, 20.926], [-5.137, 4.964, 20.923], [-7.907, 3.485, 20.922], [-10.676, 2.007, 20.937], [-13.453, 0.529, 20.932], [-10.677, 4.967, 20.934], [-13.449, 3.488, 20.927], [-16.222, 2.009, 20.921], [-16.22, 4.969, 20.929], [-4.304, 0.524, 20.926], [-4.308, 3.485, 20.924], [-7.08, 2.004, 20.929], [-9.852, 0.526, 20.933], [-7.083, 4.964, 20.923], [-9.853, 3.487, 20.929], [-12.62, 2.009, 20.929], [-15.381, 0.529, 20.932], [-12.62, 4.969, 20.939], [-15.385, 3.489, 20.928], [-1.532, 2.007, 20.928], [-1.533, 4.968, 20.923], [-3.34, 2.006, 22.676], [-3.337, 4.965, 22.675], [-6.112, 3.484, 22.676], [-8.881, 2.006, 22.682], [-6.112, 0.524, 22.676], [-8.881, 4.964, 22.681], [-11.65, 3.487, 22.687], [-14.416, 2.008, 22.688], [-11.65, 0.528, 22.687], [-14.418, 4.969, 22.688], [-0.566, 3.488, 22.682], [-0.566, 0.528, 22.682], [-2.372, 0.526, 24.425], [-2.369, 3.486, 24.427], [-5.143, 2.004, 24.423], [-7.912, 0.524, 24.433], [-5.141, 4.964, 24.426], [-7.912, 3.485, 24.436], [-10.679, 2.006, 24.436], [-13.454, 0.528, 24.445], [-10.68, 4.966, 24.438], [-13.451, 3.488, 24.451], [-16.219, 2.008, 24.452], [-16.219, 4.968, 24.444], [-4.306, 0.524, 24.421], [-4.309, 3.484, 24.421], [-7.084, 2.004, 24.426], [-9.853, 0.526, 24.434], [-7.083, 4.964, 24.436], [-9.854, 3.487, 24.438], [-12.621, 2.009, 24.449], [-15.38, 0.528, 24.44], [-12.622, 4.969, 24.44], [-15.382, 3.488, 24.446], [-1.533, 2.007, 24.434], [-1.531, 4.967, 24.433], [-3.341, 2.004, 26.156], [-3.335, 4.963, 26.142], [-6.114, 3.476, 26.166], [-8.881, 2.005, 26.183], [-6.115, 0.524, 26.164], [-8.887, 4.961, 26.208], [-11.645, 3.488, 26.191], [-14.416, 2.012, 26.209], [-11.647, 0.531, 26.186], [-14.421, 4.974, 26.198], [-0.572, 3.483, 26.186], [-0.57, 0.534, 26.181]]}}, {"contact_face": "(10-10)", "contact_strains_percent": [3.2, -1.7], "area_angstrom2": 98.4, "formula": "As45B90Ga21In21Mg55", "electron_barrier_eV": 0.05, "hole_barrier_eV": 0.47, "interface_energy_J_per_m2": 1.26, "rough_electron_barriers_at_the_semiconductors_upper_and_lower_faces_from_the_field_in_its_middle_eV": [-0.08, 0.17], "k_mesh": [4, 2, 1], "largest_force_eV_per_angstrom": 0.313, "relaxation_settled": true, "thickest_mixed_layer_angstrom": 0.7, "contact_atoms": 145, "contact_atoms_over_3.6_angstrom_from_the_semiconductors": 109, "structure_from_the_learned_potential": {"lattice_angstrom": [[4.154, 5.92, 0.0], [-12.462, 5.92, 0.0], [4.821, 0.63, 37.845]], "species": ["Mg", "Mg", "Mg", "Mg", "Mg", "Mg", "Mg", "Mg", "Mg", "B", "B", "B", "B", "B", "B", "B", "B", "B", "B", "B", "B", "B", "B", "B", "B", "B", "B", "Mg", "Mg", "Mg", "Mg", "Mg", "Mg", "Mg", "Mg", "Mg", "As", "As", "As", "Ga", "As", "As", "As", "In", "As", "In", "In", "In", "Ga", "Ga", "Ga", "As", "Ga", "As", "As", "As", "As", "In", "As", "In", "As", "In", "As", "In", "Ga", "As", "Ga", "As", "Ga", "As", "Ga", "As", "As", "In", "As", "In", "As", "In", "As", "In", "Ga", "As", "Ga", "As", "Ga", "As", "Ga", "As", "As", "In", "As", "In", "As", "In", "As", "In", "Ga", "As", "Ga", "As", "Ga", "As", "Ga", "As", "As", "As", "As", "In", "As", "In", "In", "In", "Ga", "Ga", "Ga", "As", "Ga", "As", "As", "As", "Mg", "In", "As", "As", "Mg", "Mg", "Mg", "Mg", "Mg", "Mg", "Mg", "Mg", "Mg", "B", "B", "B", "B", "B", "B", "B", "B", "B", "B", "B", "B", "B", "B", "B", "B", "B", "B", "Mg", "Mg", "Mg", "Mg", "Mg", "Mg", "Mg", "Mg", "Mg", "B", "B", "B", "B", "B", "B", "B", "B", "B", "B", "B", "B", "B", "B", "B", "B", "B", "B", "Mg", "Mg", "Mg", "Mg", "Mg", "Mg", "Mg", "Mg", "Mg", "B", "B", "B", "B", "B", "B", "B", "B", "B", "B", "B", "B", "B", "B", "B", "B", "B", "B", "Mg", "Mg", "Mg", "Mg", "Mg", "Mg", "Mg", "Mg", "Mg", "B", "B", "B", "B", "B", "B", "B", "B", "B", "B", "B", "B", "B", "B", "B", "B", "B", "B"], "cartesian_positions_angstrom": [[-3.869, 8.506, -15.08], [0.286, 6.548, -15.065], [-5.239, 3.901, -15.068], [-8.038, 10.485, -15.074], [-2.486, 5.233, -15.034], [1.637, 3.248, -15.043], [-6.668, 7.146, -15.049], [-9.405, 5.882, -15.029], [-1.071, 1.944, -14.987], [-5.939, 9.456, -14.172], [-8.76, 8.185, -14.144], [-1.766, 7.523, -14.129], [-11.499, 6.829, -14.116], [2.348, 5.564, -14.109], [-3.167, 2.951, -14.074], [-4.559, 6.181, -14.061], [-7.334, 4.873, -14.081], [-0.429, 4.284, -14.059], [-4.571, 10.095, -13.408], [-7.35, 8.797, -13.412], [-0.393, 8.171, -13.388], [0.967, 4.961, -13.38], [-5.914, 5.47, -13.374], [-1.819, 3.643, -13.355], [-10.155, 7.541, -13.347], [-3.142, 6.896, -13.313], [3.766, 6.128, -13.29], [-5.224, 7.826, -12.428], [-9.472, 9.851, -12.432], [1.638, 7.265, -12.392], [-2.425, 9.168, -12.437], [-6.588, 10.93, -12.422], [-3.893, 4.524, -12.206], [-1.027, 5.965, -12.234], [0.071, 3.194, -11.968], [-7.932, 5.888, -11.849], [-7.447, 8.39, -11.345], [-10.417, 7.416, -11.208], [-3.184, 6.997, -11.085], [-0.289, 0.539, -11.044], [-0.092, 4.725, -9.535], [-4.083, 4.25, -9.5], [-8.114, 4.716, -9.411], [-1.898, 2.726, -9.495], [-8.308, 10.754, -9.147], [-2.1, 8.751, -9.271], [-6.1, 9.196, -9.227], [2.05, 3.251, -9.108], [-4.16, 5.752, -7.394], [-0.047, 5.865, -7.304], [-8.233, 5.948, -7.289], [-6.152, 7.313, -7.355], [-8.35, 11.997, -7.098], [-2.136, 1.38, -7.258], [-10.352, 7.316, -7.253], [-2.138, 7.167, -7.228], [-8.308, 4.557, -5.193], [-6.231, 8.88, -5.193], [-4.154, 4.557, -5.193], [-6.231, 2.96, -5.193], [-8.308, 10.478, -5.193], [-10.385, 8.88, -5.193], [0.0, 4.557, -5.193], [-2.077, 2.96, -5.193], [-8.308, 5.92, -3.116], [-6.231, 7.283, -3.116], [-4.154, 5.92, -3.116], [-2.077, 7.283, -3.116], [-12.462, 5.92, -3.116], [-10.385, 7.283, -3.116], [0.0, 5.92, -3.116], [-2.077, 1.363, -3.116], [-8.308, 4.557, -1.038], [-6.231, 8.88, -1.038], [-4.154, 4.557, -1.038], [-6.231, 2.96, -1.038], [-8.308, 10.478, -1.038], [-10.385, 8.88, -1.038], [0.0, 4.557, -1.038], [-2.077, 2.96, -1.038], [-8.308, 5.92, 1.038], [-6.231, 7.283, 1.038], [-4.154, 5.92, 1.038], [-2.077, 7.283, 1.038], [-12.462, 5.92, 1.038], [-10.385, 7.283, 1.038], [0.0, 5.92, 1.038], [-2.077, 1.363, 1.038], [-8.308, 4.557, 3.116], [-6.231, 8.88, 3.116], [-4.154, 4.557, 3.116], [-2.077, 8.88, 3.116], [-8.308, 10.478, 3.116], [-10.385, 8.88, 3.116], [0.0, 4.557, 3.116], [-2.077, 2.96, 3.116], [-8.308, 5.92, 5.193], [-6.231, 7.283, 5.193], [-4.154, 5.92, 5.193], [-2.077, 7.283, 5.193], [-12.462, 5.92, 5.193], [-10.385, 7.283, 5.193], [0.0, 5.92, 5.193], [-2.077, 1.363, 5.193], [-0.014, 4.54, 7.193], [-4.248, 4.441, 7.185], [-8.263, 10.518, 7.245], [-10.349, 8.947, 7.188], [-8.248, 4.608, 7.381], [-2.111, 2.942, 7.314], [-6.169, 8.877, 7.352], [-2.123, 8.694, 7.399], [4.077, 6.218, 9.104], [-4.32, 5.788, 9.199], [0.221, 5.786, 9.289], [-10.365, 7.397, 9.344], [-8.219, 5.908, 9.591], [-2.155, 1.595, 9.594], [-2.115, 6.9, 9.572], [-6.066, 7.531, 9.663], [-3.639, 9.013, 10.332], [1.591, 3.713, 10.683], [-5.248, 4.167, 10.968], [-8.219, 10.537, 11.005], [-3.087, 3.128, 12.111], [-5.954, 9.732, 12.175], [-4.58, 6.556, 12.209], [2.262, 6.117, 12.205], [-8.751, 8.27, 12.261], [-1.751, 7.672, 12.181], [-11.514, 7.158, 12.277], [-7.421, 5.261, 12.242], [-0.5, 4.621, 12.324], [-3.877, 8.804, 13.082], [-5.269, 4.244, 13.17], [-8.124, 10.808, 13.202], [1.633, 3.524, 13.208], [0.255, 6.85, 13.269], [-1.111, 2.257, 13.293], [-9.481, 6.173, 13.279], [-2.511, 5.488, 13.279], [-6.679, 7.474, 13.294], [-5.291, 8.155, 13.911], [-6.67, 3.545, 13.906], [-10.846, 5.507, 13.947], [-8.069, 6.808, 13.967], [-2.531, 1.611, 13.983], [-1.13, 6.194, 13.986], [-3.892, 4.872, 13.971], [0.247, 2.908, 14.008], [-9.473, 10.127, 13.983], [-3.213, 7.191, 14.892], [-8.75, 4.497, 14.891], [-4.596, 2.572, 14.912], [0.951, 5.204, 14.931], [-7.379, 9.15, 14.923], [-10.152, 7.844, 14.948], [-0.454, 0.601, 14.952], [-5.972, 5.842, 14.928], [-1.834, 3.878, 14.959], [-2.519, 1.595, 15.823], [-3.908, 4.874, 15.785], [-10.835, 5.514, 15.781], [0.249, 2.904, 15.815], [-1.144, 6.198, 15.817], [-6.672, 3.548, 15.73], [-8.065, 6.829, 15.806], [-9.45, 10.132, 15.776], [-5.296, 8.154, 15.756], [-1.134, 2.244, 16.665], [-2.528, 5.535, 16.648], [-9.453, 6.172, 16.634], [1.635, 3.56, 16.66], [0.245, 6.851, 16.649], [-5.296, 4.208, 16.625], [-6.678, 7.499, 16.626], [-8.065, 10.788, 16.642], [-3.908, 8.813, 16.607], [-0.441, 4.545, 17.559], [-1.833, 7.833, 17.537], [-8.752, 8.487, 17.549], [2.328, 5.851, 17.558], [-3.217, 3.23, 17.554], [-4.599, 6.512, 17.531], [-5.984, 9.796, 17.533], [-11.518, 7.166, 17.556], [-7.371, 5.182, 17.531], [-1.13, 2.241, 18.436], [-2.523, 5.532, 18.423], [-9.445, 6.18, 18.417], [1.642, 3.557, 18.432], [0.25, 6.846, 18.431], [-5.297, 4.21, 18.407], [-6.678, 7.498, 18.406], [-8.056, 10.788, 18.425], [-3.912, 8.813, 18.394], [0.258, 2.899, 19.302], [-1.136, 6.188, 19.298], [-8.061, 6.84, 19.288], [-9.436, 10.131, 19.303], [-2.518, 1.581, 19.3], [-3.91, 4.871, 19.285], [-5.298, 8.154, 19.282], [-10.827, 5.523, 19.296], [-6.684, 3.547, 19.275], [0.951, 5.2, 20.177], [-4.602, 2.556, 20.166], [-7.364, 9.133, 20.176], [-0.436, 0.59, 20.175], [-1.823, 3.88, 20.169], [-3.221, 7.17, 20.162], [-8.755, 4.531, 20.161], [-10.122, 7.827, 20.178], [-5.986, 5.852, 20.159], [0.266, 2.897, 21.073], [-1.131, 6.185, 21.079], [-8.058, 6.84, 21.069], [-9.429, 10.132, 21.092], [-2.514, 1.577, 21.079], [-3.91, 4.87, 21.061], [-5.302, 8.15, 21.057], [-10.82, 5.527, 21.08], [-6.686, 3.542, 21.048], [1.651, 3.56, 21.922], [0.26, 6.836, 21.94], [-6.677, 7.478, 21.95], [-8.052, 10.795, 21.927], [-1.119, 2.234, 21.921], [-2.522, 5.523, 21.907], [-3.93, 8.813, 21.926], [-9.438, 6.19, 21.928], [-5.297, 4.193, 21.89]]}, "structure_relaxed_in_r2scan": {"lattice_angstrom": [[4.154, 5.92, 0.0], [-12.462, 5.92, 0.0], [4.798, 0.614, 37.913]], "species": ["Mg", "Mg", "Mg", "Mg", "Mg", "Mg", "Mg", "Mg", "Mg", "B", "B", "B", "B", "B", "B", "B", "B", "B", "B", "B", "B", "B", "B", "B", "B", "B", "B", "Mg", "Mg", "Mg", "Mg", "Mg", "Mg", "Mg", "Mg", "Mg", "As", "As", "As", "Ga", "As", "As", "As", "In", "As", "In", "In", "In", "Ga", "Ga", "Ga", "As", "Ga", "As", "As", "As", "As", "In", "As", "In", "As", "In", "As", "In", "Ga", "As", "Ga", "As", "Ga", "As", "Ga", "As", "As", "In", "As", "In", "As", "In", "As", "In", "Ga", "As", "Ga", "As", "Ga", "As", "Ga", "As", "As", "In", "As", "In", "As", "In", "As", "In", "Ga", "As", "Ga", "As", "Ga", "As", "Ga", "As", "As", "As", "As", "In", "As", "In", "In", "In", "Ga", "Ga", "Ga", "As", "Ga", "As", "As", "As", "Mg", "In", "As", "As", "Mg", "Mg", "Mg", "Mg", "Mg", "Mg", "Mg", "Mg", "Mg", "B", "B", "B", "B", "B", "B", "B", "B", "B", "B", "B", "B", "B", "B", "B", "B", "B", "B", "Mg", "Mg", "Mg", "Mg", "Mg", "Mg", "Mg", "Mg", "Mg", "B", "B", "B", "B", "B", "B", "B", "B", "B", "B", "B", "B", "B", "B", "B", "B", "B", "B", "Mg", "Mg", "Mg", "Mg", "Mg", "Mg", "Mg", "Mg", "Mg", "B", "B", "B", "B", "B", "B", "B", "B", "B", "B", "B", "B", "B", "B", "B", "B", "B", "B", "Mg", "Mg", "Mg", "Mg", "Mg", "Mg", "Mg", "Mg", "Mg", "B", "B", "B", "B", "B", "B", "B", "B", "B", "B", "B", "B", "B", "B", "B", "B", "B", "B"], "cartesian_positions_angstrom": [[-3.863, 8.534, -15.088], [0.302, 6.573, -15.069], [-5.218, 3.924, -15.075], [-8.023, 10.503, -15.079], [-2.474, 5.262, -15.03], [1.655, 3.252, -15.054], [-6.649, 7.188, -15.05], [-9.393, 5.918, -15.037], [-1.059, 1.954, -14.985], [-5.93, 9.491, -14.193], [-8.742, 8.211, -14.157], [-1.761, 7.548, -14.159], [-11.484, 6.85, -14.127], [2.363, 5.575, -14.106], [-3.16, 2.973, -14.082], [-4.537, 6.225, -14.104], [-7.313, 4.898, -14.078], [-0.421, 4.304, -14.03], [-4.564, 10.16, -13.421], [-7.32, 8.834, -13.434], [-0.381, 8.194, -13.423], [0.973, 4.973, -13.414], [-5.897, 5.5, -13.402], [-1.811, 3.662, -13.365], [-10.137, 7.558, -13.37], [-3.138, 6.936, -13.368], [3.77, 6.157, -13.31], [-5.204, 7.874, -12.446], [-9.451, 9.862, -12.417], [1.65, 7.318, -12.382], [-2.388, 9.181, -12.452], [-6.561, 10.97, -12.406], [-3.87, 4.571, -12.193], [-1.023, 6.023, -12.237], [0.028, 3.234, -11.947], [-7.884, 5.919, -11.867], [-7.41, 8.415, -11.366], [-10.461, 7.501, -11.217], [-3.183, 7.038, -11.114], [-0.302, 0.568, -11.044], [-0.117, 4.671, -9.519], [-4.101, 4.226, -9.49], [-8.133, 4.731, -9.412], [-1.935, 2.669, -9.496], [-8.327, 10.756, -9.178], [-2.126, 8.771, -9.246], [-6.112, 9.199, -9.221], [2.047, 3.242, -9.09], [-4.163, 5.725, -7.411], [-0.055, 5.875, -7.304], [-8.238, 5.96, -7.284], [-6.156, 7.316, -7.345], [-8.36, 11.984, -7.109], [-2.15, 1.36, -7.234], [-10.361, 7.312, -7.247], [-2.15, 7.166, -7.228], [-8.308, 4.557, -5.193], [-6.231, 8.88, -5.193], [-4.154, 4.557, -5.193], [-6.231, 2.96, -5.193], [-8.308, 10.478, -5.193], [-10.385, 8.88, -5.193], [0.0, 4.557, -5.193], [-2.077, 2.96, -5.193], [-8.308, 5.92, -3.116], [-6.231, 7.283, -3.116], [-4.154, 5.92, -3.116], [-2.077, 7.283, -3.116], [-12.462, 5.92, -3.116], [-10.385, 7.283, -3.116], [0.0, 5.92, -3.116], [-2.077, 1.363, -3.116], [-8.308, 4.557, -1.038], [-6.231, 8.88, -1.038], [-4.154, 4.557, -1.038], [-6.231, 2.96, -1.038], [-8.308, 10.478, -1.038], [-10.385, 8.88, -1.038], [0.0, 4.557, -1.038], [-2.077, 2.96, -1.038], [-8.308, 5.92, 1.038], [-6.231, 7.283, 1.038], [-4.154, 5.92, 1.038], [-2.077, 7.283, 1.038], [-12.462, 5.92, 1.038], [-10.385, 7.283, 1.038], [0.0, 5.92, 1.038], [-2.077, 1.363, 1.038], [-8.308, 4.557, 3.116], [-6.231, 8.88, 3.116], [-4.154, 4.557, 3.116], [-2.077, 8.88, 3.116], [-8.308, 10.478, 3.116], [-10.385, 8.88, 3.116], [0.0, 4.557, 3.116], [-2.077, 2.96, 3.116], [-8.308, 5.92, 5.193], [-6.231, 7.283, 5.193], [-4.154, 5.92, 5.193], [-2.077, 7.283, 5.193], [-12.462, 5.92, 5.193], [-10.385, 7.283, 5.193], [0.0, 5.92, 5.193], [-2.077, 1.363, 5.193], [-0.024, 4.541, 7.18], [-4.254, 4.445, 7.193], [-8.272, 10.522, 7.239], [-10.367, 8.948, 7.177], [-8.255, 4.608, 7.33], [-2.111, 2.943, 7.322], [-6.17, 8.887, 7.348], [-2.133, 8.69, 7.398], [4.092, 6.223, 9.089], [-4.308, 5.794, 9.211], [0.23, 5.749, 9.311], [-10.364, 7.416, 9.315], [-8.248, 5.885, 9.592], [-2.141, 1.569, 9.604], [-2.1, 6.902, 9.554], [-6.059, 7.536, 9.659], [-3.635, 9.018, 10.323], [1.613, 3.71, 10.69], [-5.24, 4.183, 10.993], [-8.198, 10.551, 11.003], [-3.068, 3.134, 12.094], [-5.937, 9.789, 12.179], [-4.568, 6.567, 12.211], [2.268, 6.098, 12.21], [-8.748, 8.283, 12.266], [-1.743, 7.683, 12.171], [-11.478, 7.126, 12.274], [-7.43, 5.261, 12.242], [-0.5, 4.641, 12.298], [-3.877, 8.818, 13.086], [-5.268, 4.253, 13.202], [-8.107, 10.81, 13.232], [1.633, 3.534, 13.198], [0.26, 6.848, 13.271], [-1.118, 2.261, 13.304], [-9.478, 6.189, 13.252], [-2.508, 5.503, 13.28], [-6.676, 7.49, 13.333], [-5.28, 8.166, 13.884], [-6.66, 3.558, 13.93], [-10.844, 5.509, 13.988], [-8.062, 6.82, 13.964], [-2.525, 1.612, 13.951], [-1.132, 6.204, 13.976], [-3.892, 4.879, 13.983], [0.252, 2.905, 13.994], [-9.463, 10.128, 13.99], [-3.207, 7.203, 14.884], [-8.75, 4.519, 14.88], [-4.599, 2.586, 14.898], [0.953, 5.188, 14.915], [-7.379, 9.17, 14.92], [-10.149, 7.836, 14.933], [-0.445, 0.59, 14.942], [-5.972, 5.84, 14.928], [-1.832, 3.887, 14.936], [-2.514, 1.591, 15.866], [-3.9, 4.884, 15.821], [-10.835, 5.507, 15.815], [0.249, 2.896, 15.837], [-1.146, 6.209, 15.855], [-6.669, 3.554, 15.768], [-8.057, 6.839, 15.853], [-9.448, 10.129, 15.804], [-5.298, 8.156, 15.813], [-1.137, 2.248, 16.658], [-2.521, 5.534, 16.654], [-9.448, 6.17, 16.644], [1.637, 3.555, 16.668], [0.248, 6.851, 16.64], [-5.29, 4.216, 16.64], [-6.677, 7.506, 16.628], [-8.067, 10.784, 16.67], [-3.903, 8.822, 16.609], [-0.439, 4.536, 17.58], [-1.835, 7.852, 17.561], [-8.759, 8.497, 17.577], [2.329, 5.84, 17.579], [-3.216, 3.244, 17.579], [-4.599, 6.517, 17.564], [-5.986, 9.806, 17.565], [-11.52, 7.17, 17.576], [-7.368, 5.182, 17.564], [-1.14, 2.245, 18.468], [-2.514, 5.53, 18.466], [-9.443, 6.185, 18.464], [1.634, 3.555, 18.473], [0.252, 6.847, 18.468], [-5.295, 4.218, 18.457], [-6.683, 7.5, 18.446], [-8.06, 10.791, 18.475], [-3.92, 8.814, 18.437], [0.257, 2.9, 19.309], [-1.142, 6.187, 19.31], [-8.068, 6.842, 19.3], [-9.439, 10.134, 19.323], [-2.522, 1.583, 19.308], [-3.903, 4.88, 19.3], [-5.295, 8.158, 19.292], [-10.837, 5.528, 19.314], [-6.679, 3.551, 19.286], [0.944, 5.206, 20.203], [-4.607, 2.57, 20.2], [-7.363, 9.116, 20.207], [-0.445, 0.608, 20.201], [-1.825, 3.877, 20.201], [-3.228, 7.195, 20.202], [-8.756, 4.529, 20.202], [-10.13, 7.826, 20.207], [-5.991, 5.867, 20.198], [0.256, 2.896, 21.115], [-1.13, 6.19, 21.136], [-8.068, 6.836, 21.119], [-9.437, 10.133, 21.159], [-2.517, 1.581, 21.116], [-3.913, 4.876, 21.122], [-5.304, 8.151, 21.101], [-10.831, 5.533, 21.14], [-6.686, 3.547, 21.098], [1.635, 3.562, 21.933], [0.254, 6.844, 21.964], [-6.679, 7.482, 21.976], [-8.053, 10.793, 21.926], [-1.124, 2.24, 21.942], [-2.523, 5.531, 21.926], [-3.93, 8.819, 21.958], [-9.451, 6.188, 21.949], [-5.298, 4.208, 21.914]]}}], "notes_on_the_results": {"notes": ["at electron barriers under 0.17 eV the Fermi level is inside r²SCAN's own conduction band, whose electrons may hold the barrier up", "in 1 of its 2 cells the two crystals have mixed, so the interface isn't abrupt: the barrier there is that of the mixed layer found, and not of the contact's own crystal and face, and the interface energy includes the heat of that reaction, as far as this thin cell and short search let it go", "the search could add or remove atoms at the chemical potentials given, as if from a reservoir, and the interface energy includes what that gained; had the two crystals been their only source, with pure elements left over or the alloy's proportions shifted, the same cells would give 1.27 J/m², or less if those elements reacted in turn", "the calculated gap is 0.2 to 0.4 eV narrower than the measured one"]}, "run_times": ["structure search with the learned potential PET-MAD, 6 runs (119 to 258 atoms): 777 to 1,540 s each on 16 vCPUs (AMD EPYC).", "r²SCAN relaxation in our DFT code, 2 runs (232 to 258 atoms): 806 to 873 s each on 16 vCPUs (AMD EPYC).", "r²SCAN single point in our DFT code (258 atoms): 632 s on 60 vCPUs (AMD EPYC).", "r²SCAN single point in our DFT code (232 atoms): 296 s on 16 vCPUs (AMD EPYC)."]}